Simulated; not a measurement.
{"formula": "RbI", "space_group": "Fm-3m", "property": "refractive index and optical absorption", "method": {"name": "r²SCAN with spin–orbit coupling, by independent particles, with the shift that would give HSE06's gap without the coupling, and without excitons, local fields or phonons", "program": "dft", "known_error": "In our tests it missed 15 measured gaps of compounds of Tl, Pb or Bi by 0.4 eV on average, mostly too low, and eight refractive indices were 4% too high."}, "notes": ["Each transition is smeared by 0.1 eV, which limits how well an onset is placed.", "The onsets rest on HSE06's gap, which is too narrow in such halides, and leave out excitons, which lower a real edge and so take back part of that error. In our tests on five, that gap lay from 1.5 eV under the measured edge of absorption to 0.3 above it.", "The remaining notes are on the crystal's structure and ground state.", "The gap of a halide in r²SCAN+rVV10 is typically 25 to 35% too narrow, by our tests.", "With spin–orbit coupling a gap in r²SCAN+rVV10 is usually too narrow, so it needn't be nearer the real one than the gap without."], "structure": {"cell": {"a": 7.302}, "sites": [["Rb", "4a", 0, 0, 0], ["I", "4b", 0.5, 0.5, 0.5]], "relaxed_in": "r²SCAN+rVV10", "starting_structure": "a measured one from the Crystallography Open Database"}, "values": {"refractive_index_at_long_wavelengths": 1.7, "electronic_permittivity": 2.88, "refractive_index_at_589_nm": 1.74, "abbe_number": 26, "onset_of_direct_absorption_at_1_per_μm_eV": 4.64, "onset_above_band_gap_eV": 0.02, "onset_of_direct_absorption_at_10_per_μm_eV": 5.56, "direct_absorption_at_589_nm_per_μm": 0, "efficiency_of_an_ideal_solar_cell_0.5_μm_thick_by_direct_absorption_percent": 0.0}, "measured": ["The measured band gap is 6.2 eV, at 300 K, taken here to be of the form with space group Fm-3m (quoted by Mishra and Makov, Materials, 2022).", "The measured optical gap is 5.7 eV, at an unstated temperature, from the lowest absorption peak, taken here to be of the form with space group Fm-3m (quoted by Onishi and Fu, arXiv:2406.06783, 2024).", "The measured electronic permittivity is 2.59 (quoted by Onishi and Fu, arXiv:2406.06783, 2024).", "The measured refractive index is 1.647, for light of 589.3 nm (quoted by Nezamabadi et al., European Journal of Mineralogy, 2025).", "A measured gap includes the effects of vibrations and of spin–orbit coupling, which usually narrow it, and an optical one is lower again by the exciton's binding. Where the gap is indirect, a value that isn't said to be direct or indirect may be the lowest direct gap.", "A measured optical gap includes the effect of vibrations, which usually narrow it, by as much as 1 eV in the widest gaps. The exciton's binding lowers it too, and only some calculations include that. It can lie above a calculated one where the gap is indirect or forbidden, or where it is read from a Tauc plot, which depends on the kind of transition that is assumed.", "An index that is measured with visible or near-infrared light lies above its long-wavelength limit, and the more so the nearer the light is to the gap.", "Measured: electronic permittivity 2.62.", "Measured: electronic permittivity 2.6.", "Measured: electronic permittivity 2.58 (290 K).", "Measured: refractive index 1.647 (single crystal, at 589 nm, 298 K).", "Measured: refractive index 1.615 (at 2000 nm).", "Measured: refractive index 1.65 (rocksalt, single crystal)."], "ground_state": {"method": "r²SCAN+rVV10", "program": "dft", "energy_above_hull_meV_per_atom": 0, "magnetic_order": "none"}, "notes_on_the_results": {"notes": ["Every transition is moved up by 0.39 eV, which without the coupling would make the least direct gap 4.93 eV, as in HSE06. The coupling narrows r²SCAN's least direct gap by 0.31 eV, to 4.23 eV, which the shift makes 4.62 eV. It narrows r²SCAN's band gap by 0.31 eV, and the same change turns the 4.93 eV in HSE06 into 4.62 eV.", "Up to 12 eV, the mean ε₂, smoothed, has peaks of 4.5 at 6.8 eV, 4.4 at 8.6 eV and 1.1 at 11.3 eV.", "Without the coupling, by the same functional and shift, absorption would reach 1 per μm at 4.93 eV, which is at its band gap of 4.93 eV; the index at 589 nm would be 1.73; the Abbe number would be 27.3; a film's efficiency would be 0.0%.", "The remaining notes are on the crystal's structure and ground state.", "The paper that quotes that gap has it only as the heading of a column, which also lists two silver halides' gaps at about the values that optical absorption gives at 4.2 K (Joesten, thesis, 1966)."]}, "run_times": {"this_property": ["r²SCAN single point, 2 runs (2 atoms): 3 s (5×5×5 k-mesh) and 4 s (7×7×7 k-mesh) on 4 vCPUs (Intel Xeon 6975P-C).", "r²SCAN single point with band energies, 2 runs (2 atoms, 5×5×5 k-mesh): 4 s (bands at 29 k-points) and 4 s (bands at 2 k-points) on 4 vCPUs (Intel Xeon).", "HSE06 single point (2 atoms, 4×4×4 k-mesh): 7 s on 16 vCPUs (AMD EPYC 9R45).", "r²SCAN+SOC single point with band energies (2 atoms, 5×5×5 k-mesh, with a search for the band edges over many further k-points): 7 s on 4 vCPUs (AMD EPYC).", "r²SCAN+SOC single point with independent-particle optics (2 atoms, 6×6×6 k-mesh, 36×36×36 k-mesh for the optics, 34 empty bands): 3.2 min on 16 vCPUs (AMD EPYC).", "r²SCAN single point with independent-particle optics (2 atoms, 6×6×6 k-mesh, 36×36×36 k-mesh for the optics, 17 empty bands): 22 s on 16 vCPUs (AMD EPYC).", "r²SCAN single point with independent-particle optics (2 atoms, 6×6×6 k-mesh, 17 empty bands): 6 s on 4 vCPUs (AMD EPYC).", "Together these used 61 vCPU-minutes."]}}